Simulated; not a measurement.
{"formula": "ScIr3Ge7", "space_group": "R-3c", "property": "Mössbauer parameters", "of": {"nucleus": "193Ir"}, "method": {"name": "r²SCAN", "program": "dft", "known_error": "These runs use's own PAW data, which differ from the ground state's."}, "notes": ["Spin–orbit coupling is left out, which can move the gradients at and beside Ir. In our tests it moved some heavy elements' by next to nothing, and Bi's in Bi₂Se₃ by over half."], "structure": {"cell": {"a": 7.806, "c": 20.607}, "sites": [["Sc", "6b", 0, 0, 0], ["Ir", "18e", 0.3214, 0, 0.25], ["Ge", "6a", 0, 0, 0.25], ["Ge", "36f", 0.0134, 0.2077, 0.1361]], "relaxed_in": "r²SCAN", "starting_structure": "a guess, made by putting other elements into another crystal's structure, and relaxing or resizing it with learned potentials"}, "values": {"sites": {"Ir": {"isomer_shift_mm_per_s": -0.21, "quadrupole_splitting_mm_per_s": 1.09, "Vzz_1e21_V_per_m2": 6.77, "asymmetry": 0.53, "Vzz_axis": "towards a neighbouring Ge"}}}, "ground_state": {"method": "r²SCAN", "program": "dft", "energy_above_hull_meV_per_atom": 50, "magnetic_order": "none"}, "notes_on_the_results": {"notes": ["The parameters are for atoms at rest. Velocities are for the γ ray of 73 keV. The splitting has the sign of eQVzz, for the ground level's tabulated quadrupole moment Q of +751 mb (Stone, IAEA, INDC(NDS)-0833, 2021).", "By Löwdin's projections in the DFT code, Ir's d orbitals hold 8.07 electrons, and dxy + dx²−y² − (dxz + dyz)/2 − dz² is +0.10, with z along the axis of Vzz. These counts move charge from anions to cations, so they compare only between sites with like neighbours, and to about 0.03 electron. A positive imbalance makes Vzz more positive, but uneven p orbitals, which aren't counted, often outweigh it.", "The isomer shift is against Ir metal, from the density at the nucleus by a straight line that is fitted to the measured shifts of 7 sites. So few sites make the known error itself unsure, and five of them are complex ions, which we calculated in salts of our own choice."]}, "run_times": {"this_property": ["r²SCAN single point with electric field gradients (22 atoms, 8×8×8 k-mesh): 2.7 min on 4 vCPUs (Intel Xeon).", "r²SCAN single point with electric field gradients on a coarser k-mesh as a check (22 atoms, 320 k-points): 3.3 min on 4 vCPUs (Intel Xeon).", "r²SCAN single point (22 atoms, 320 k-points): 36 s on 16 vCPUs (Intel Xeon).", "Together these used 33 vCPU-minutes."]}}